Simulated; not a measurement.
{"formula": "IrSbSe", "space_group": "P2_13", "property": "elastic stiffness", "method": {"name": "r²SCAN, from the stresses under strains of about 1% with the atoms relaxed, at 0 K", "program": "dft", "known_error": "In our tests of r²SCAN on semiconductors and insulators without moments, the bulk modulus was typically 6% from the measured one (167 crystals), and the shear modulus 4%, mostly too high (57)."}, "notes": ["The constants are the independent ones, in Voigt's notation.", "The first three moduli are a polycrystal's, as Hill's means of Reuss's and Voigt's bounds, and they give the sound speeds and the Debye temperature. The hydrostatic bulk modulus is a single crystal's, in the limit of zero pressure. The minimum conductivity is Cahill's estimate of what vibrations alone would carry in the same solid fully disordered, at high temperature, and isn't the crystal's.", "An elastically stable crystal can still have unstable vibrations.", "The values leave out spin–orbit coupling.", "The remaining notes are on the crystal's structure and ground state.", "The gap in r²SCAN is typically 20 to 30% too narrow, by our tests."], "structure": {"cell": {"a": 6.229}, "sites": [["Ir", "4a", 0.2541, 0.2541, 0.2541], ["Sb", "4a", 0.626, 0.626, 0.626], ["Se", "4a", 0.8703, 0.8703, 0.8703]], "relaxed_in": "r²SCAN", "starting_structure": "a calculated one from the Materials Project"}, "values": {"bulk_modulus_GPa": 142, "shear_modulus_GPa": 90.2, "young_modulus_GPa": 223, "poisson_ratio": 0.24, "elastically_stable": true, "elastic_constants_GPa": {"C11": 292, "C12": 67.4, "C44": 77.7}, "density_g_per_cm3": 10.8, "hydrostatic_bulk_modulus_GPa": 142, "bulk_modulus_bounds_GPa": [142, 142], "shear_modulus_bounds_GPa": [88.7, 91.6], "universal_anisotropy_index": 0.16, "bulk_over_shear_modulus": 1.58, "young_moduli_along_x_y_z_GPa": [267, 267, 267], "linear_compressibilities_along_x_y_z_per_TPa": [2.34, 2.34, 2.34], "longitudinal_sound_speed_km_per_s": 4.93, "transverse_sound_speed_km_per_s": 2.89, "mean_sound_speed_km_per_s": 3.2, "debye_temperature_K": 351, "minimum_lattice_thermal_conductivity_W_per_m_K": 0.8}, "measured": ["Measured: density 11.04 g/cm³ (pyrite type, 298 K, ordered, X-ray density)."], "ground_state": {"method": "r²SCAN", "program": "dft", "energy_above_hull_meV_per_atom": 0, "magnetic_order": "none"}, "run_times": {"this_property": ["r²SCAN relaxation in a fixed cell for the elastic constants, 2 runs (12 atoms, 5×5×5 k-mesh): 99 s (5 steps) and 2.0 min (6 steps) on 16 vCPUs."]}}